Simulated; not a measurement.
{"formula": "MgPdSn2", "space_group": "P2_1/m", "property": "orbital make-up of the electronic states", "method": {"name": "r²SCAN, with Löwdin's projections of the states", "program": "our DFT code", "known_error": "In our tests on 61 crystals, our DFT code and VASP agreed within 0.05 eV on a centre and 1 point on a share nine times in ten, but another choice of orbitals often changes a share by 10 to 60% of itself, and typically moves a centre by 0.1 eV, or by 0.3 for an early metal's d and 0.7 for a metal's p."}, "notes": ["Our DFT code projects the states on free atoms' orbitals, made orthogonal by Löwdin's method, and our own script averages over energy, so counts and shares are approximate.", "A shell's centre is the mean energy of the middle 80% of its filled states, over all its element's atoms, and its marks are the means around their 10% and 90% points. Its count includes its share of the bonds, so a formally empty shell has one too.", "Energies are from the Fermi level, and states are counted down to −12 eV, or −17 for Sn 5s and Sn 5p. A shell may have gaps between its marks, so its centre is a mean and needn't be a level. Weight in a distant band can pull a mark far out, and the centre too.", "Densities of states are of both spins, and are converged to about 5%, except beside narrow peaks and in dips. Those at the Fermi level are averaged over about 0.1 eV, so beside a steep edge they take in its tail.", "The rest of the states lies in shells that aren't named, such as most elements' outer s, or in no orbital, as between the atoms. Most metals' empty p shells aren't projected on, so their neighbours' counts and shares take in part of that weight.", "These states are calculated without spin–orbit coupling, which would split Sn 5p.", "The remaining notes are on the crystal's structure and ground state.", "r²SCAN puts grey tin, the reference for Sn, about 0.1 eV per atom too far below white tin, the metal (against the real difference in Mehl et al., arXiv:2010.07168). So a metal's formation energy can be about 0.1 eV too high for each Sn atom, as our fit to measured intermetallics also finds, with a wide scatter. That changes its energy above the hull only where elemental Sn is a competing phase."], "values": {"filled_shells": {"Pd 4d": {"electrons_per_atom": 9.4, "centre_eV": -3.82, "lower_mark_eV": -5.1, "upper_mark_eV": -2.5}, "Sn 5s": {"electrons_per_atom": 1.5, "centre_eV": -7.47, "lower_mark_eV": -10.3, "upper_mark_eV": -1.8}, "Sn 5p": {"electrons_per_atom": 2.9, "centre_eV": -3.59, "lower_mark_eV": -7.6, "upper_mark_eV": -0.8}}, "states_at_the_fermi_level_per_eV_per_atom": 0.31, "mean_states_per_eV_per_atom_in_ranges_from_the_fermi_level": {"−1.5 to 0 eV": 0.35, "−0.3 to 0 eV": 0.32, "0 to 0.3 eV": 0.31, "0 to 1.5 eV": 0.37}, "shares_at_the_fermi_level_percent": {"Sn 5p": 47, "Sn 5s": 19, "Pd 4d": 15, "the rest": 19}, "states_at_the_fermi_level_per_eV_per_atom_of_its_element": {"Pd 4d": 0.18, "Sn 5s": 0.12, "Sn 5p": 0.29}}, "structure": {"cell": {"a": 4.151, "b": 8.312, "c": 5.287, "beta": 108.91}, "sites": [["Mg", "2e", 0.0641, 0.25, 0.1293], ["Pd", "2e", 0.7707, 0.25, 0.5555], ["Sn", "4f", 0.3422, 0.0473, 0.716]], "relaxed_in": "r²SCAN", "starting_structure": "a calculated one from the Alexandria database"}, "ground_state": {"method": "r²SCAN", "program": "our DFT code", "energy_above_hull_meV_per_atom": 90, "magnetic_order": "none"}, "notes_on_the_results": {"notes": ["Within 1.5 eV of the Fermi level the density of states, per eV and atom and averaged over about 0.1 eV, is highest (0.40) at +0.95 eV. Within 1.5 eV of the Fermi level it is lowest (0.30) at +0.15 eV."]}, "run_times": {"this_property": ["Our DFT code, r²SCAN single point with density of states (8 atoms, 315 k-points, 1,768-point k-mesh for the density of states): 35 s on 16 vCPUs (AMD EPYC)."]}}